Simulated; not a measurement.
{"formula": "Hf2Ta3Si4", "space_group": "P2_1/c", "property": "Bader charges", "method": {"name": "r²SCAN, with Bader's analysis of the density", "program": "our DFT code", "known_error": "In our tests on over 100 crystals, our DFT code's and VASP's mean charges of an element differed by 0.01 e in the median, and by about 0.3 e at most, in perchlorates, where our DFT code's match a calculation with all the electrons."}, "notes": ["Sites are numbered by element in the order of the structure's list, and are given only where an element's atoms differ by 0.05 e or more.", "A Bader charge is not an oxidation state: in a salt it's usually smaller, and in an alloy it also counts how the atoms share the space.", "Our own script averages the atoms' charges, and gives any maximum of the density on a bond between two like atoms of a non-metal or metalloid to those atoms.", "Electrons between the atoms, as in an electride, count as an atom's unless the density has a maximum there.", "The values leave out spin–orbit coupling."], "structure": {"cell": {"a": 6.822, "b": 6.818, "c": 6.663, "beta": 109.4}, "sites": [["Hf", "4e", 0.3127, 0.1701, 0.4401], ["Ta", "2a", 0, 0, 0], ["Ta", "4e", 0.2492, 0.6776, 0.2539], ["Si", "4e", 0.0115, 0.1263, 0.6298], ["Si", "4e", 0.4239, 0.5333, 0.6444]], "relaxed_in": "r²SCAN", "starting_structure": "a calculated one from the Alexandria database"}, "values": {"mean_charges_e": {"Hf": 1.48, "Ta": 0.78, "Si": -1.33}, "charges_of_unlike_sites_e": {"Si1": -1.29, "Si2": -1.37}, "mean_basin_volumes_Å3": {"Hf": 14.2, "Ta": 15.1, "Si": 18.1}}, "ground_state": {"method": "r²SCAN", "program": "our DFT code", "energy_above_hull_meV_per_atom": 0, "magnetic_order": "none"}, "run_times": {"this_property": ["Our DFT code, r²SCAN single point with Bader charges (18 atoms, 336 k-points): 40 s on 16 vCPUs (AMD EPYC)."]}}